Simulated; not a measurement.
{"formula": "Ba6GaSb2", "space_group": "P-62m", "property": "relaxed structure and formation energy", "method": {"name": "r²SCAN+rVV10", "program": "dft"}, "notes": ["A learned potential took the relaxation's first steps, and DFT finished it. No distortion of lower symmetry was looked for, except any that an order of spins or orbitals brings, so the crystal may be unstable against one.", "The values with spin–orbit coupling rest on a further run, with no atom moved and the spins started along c. All the others leave it out.", "The hull is built from a list of measured and predicted phases of these elements, in the same method. Most of those were relaxed by a learned potential and then loosely by DFT, which in a few left the potential's cell as it was.", "The states at the Fermi level are averaged over about 0.1 eV.", "A label such as Ba1 counts that element's sites, in the structure's order.", "The formation energy is relative to bcc Ba, α-Ga and rhombohedral Sb.", "Our list of phases has no other structure of this formula, so none was compared."], "caution": "Some of these results are doubtful; see the notes after them.", "values": {"formation_energy_eV_per_atom": -0.844, "energy_above_hull_meV_per_atom": 23, "cohesive_energy_eV_per_atom": 3.29, "band_gap_eV": 0.0, "states_at_fermi_level_per_eV_per_atom": 0.62, "unenhanced_sommerfeld_coefficient_mJ_per_K2_per_mol_of_atoms": 1.46, "density_g_per_cm3": 5.05, "volume_Å3_per_atom": 41.52, "magnetic_order": "ferromagnetic", "kind_of_order_is_decided_in_this_method": false, "net_moment_μB_per_formula_unit": 0.83, "formation_energy_with_spin_orbit_eV_per_atom": -0.845, "band_gap_with_spin_orbit_eV": 0.0, "states_at_fermi_level_with_spin_orbit_per_eV_per_atom": 0.61, "dimensions_of_bonding": 3, "is_polar": false, "nearest_neighbours_Å": {"Ba–Sb": 3.46, "Ba–Ga": 3.47}, "neighbours": {"Ba1": "4 Sb at 3.77 Å, 1 Ga at 3.81 Å and 6 Ba (2 at 3.97 and 4 at 4.23 Å)", "Ba2": "2 Sb at 3.46 Å, 2 Ga at 3.47 Å and 8 Ba (2 at 3.96, 2 at 3.97 and 4 at 4.23 Å)", "Ga": "9 Ba (6 at 3.47 and 3 at 3.81 Å) [tricapped trigonal prism]", "Sb": "9 Ba (3 at 3.46 and 6 at 3.77 Å) [tricapped trigonal prism]"}, "lowest_mixture_of_other_formulas": [{"formula": "Ba4GaSb", "space_group": "Pnma", "share_of_atoms": 0.667, "formation_energy_eV_per_atom": -0.739, "structure_is_by_analogy": true}, {"formula": "Ba5Sb3", "space_group": "P6_3/mcm", "share_of_atoms": 0.296, "formation_energy_eV_per_atom": -1.262, "structure_is_from": "the Materials Project"}, {"formula": "Ba", "share_of_atoms": 0.037}], "energy_above_that_mixture_meV_per_atom": 23}, "structure": {"cell": {"a": 9.09, "c": 5.222}, "sites": [["Ba", "3f", 0.4194, 0, 0], ["Ba", "3g", 0.7483, 0, 0.5], ["Ga", "1a", 0, 0, 0], ["Sb", "2d", "1/3", "2/3", 0.5]], "relaxed_in": "r²SCAN+rVV10", "before_relaxation": {"source": "a guess, made by putting other elements into another crystal's structure, and relaxing or resizing it with learned potentials", "space_group": "P-62m", "cell": {"a": 9.157, "c": 5.221}, "sites": [["Ba", "3f", 0.4172, 0, 0], ["Ba", "3g", 0.7485, 0, 0.5], ["Ga", "1a", 0, 0, 0], ["Sb", "2d", "1/3", "2/3", 0.5]]}}, "notes_on_the_results": {"notes": ["In a separate calculation of its elastic constants at 0 K, a strain lowered the structure's energy, so it came out mechanically unstable. These values are for it undistorted.", "The relaxed crystal is itself among the listed phases, one built by analogy with a form of Ba₆AlSb₂.", "The magnetic order is undecided, since no order with opposed spins was tried. DFT often gives a metal weak moments that the real one lacks, so this one's may not be real."], "on_the_method": {"known_error": "On compounds with a large volume per atom in our tests, it missed measured formation enthalpies by 0.06 eV per atom and volumes by 1.7% on average. Its competing phases and elements may have used any of our builds. Put on one zero, their energies agreed within 0.13 meV per atom in nine of ten, but about one magnetic run in fifty ended in another state."}}, "run_times": {"relaxation_and_ground_state": ["The learned potential PET-MAD, first guess at the structure, which DFT may not use (9 atoms): 12 s on 4 vCPUs (AMD EPYC).", "r²SCAN+rVV10 single point, 4 runs (9 atoms): from 13 s (112 k-points, light settings) to 30 s (112 k-points, spin-polarised, light settings) on 4 vCPUs (AMD EPYC), summing to 92 s.", "r²SCAN+rVV10 relaxation, 4 runs (9 atoms): from 11 s (112 k-points, 5 steps) to 28 s (360 k-points, spin-polarised, 2 steps) on 16 vCPUs (AMD EPYC), summing to 80 s.", "r²SCAN+rVV10 single point with band energies (9 atoms, 360 k-points, bands at 88 k-points, spin-polarised): 37 s on 16 vCPUs (AMD EPYC).", "r²SCAN+rVV10 single point with density of states (9 atoms, 96 k-points, 768-point k-mesh for the density of states, spin-polarised): 25 s on 16 vCPUs (AMD EPYC).", "r²SCAN+rVV10+SOC single point with density of states (9 atoms, 96 k-points, 768-point k-mesh for the density of states): 62 s on 16 vCPUs (AMD EPYC).", "Together these used 61 vCPU-minutes."]}}